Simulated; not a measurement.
{"material": "amorphous Al₅₄Ba₂₅Si₁₆B₅ oxide", "nominal_atomic_percent": {"Al": 22.0, "B": 2.04, "Ba": 10.18, "O": 59.27, "Si": 6.52}, "how_its_cells_were_made": "The learned potential PET-MAD-S 1.6 cooled 6 melts of about 100 atoms (starting temperature 3800 to 4500 K) at 100 to 120 K/ps, with its pressure corrected to DFT's, to 45% of their starting temperature, and then to 300 K in a few ps. VASP, in r²SCAN+rVV10 without spin, then relaxed each glass's atoms and volume at 0 K. Springs kept the hot anions from pairing. So fast a quench leaves more disorder than a real glass has, and the composition may really crystallise or unmix.", "cell": "Number 1 of 6. One cell's values scatter about the glass's.", "atoms_in_the_cell": {"Al": 22, "B": 2, "Ba": 10, "O": 60, "Si": 7}, "structure": {"method": "A learned potential's quench, last relaxed in r²SCAN+rVV10 by our DFT code.", "cubic_cell_side_angstrom": 11.267, "positions_angstrom": {"Al": [[9.8, 5.39, 8.61], [6.99, 8.23, 1.36], [0.98, 5.62, 3.24], [2.93, 8.21, 2.34], [1.05, 6.2, 8.26], [9.67, 5.34, 3.36], [3.63, 0.98, 4.73], [5.31, 4.74, 8.92], [8.79, 0.91, 5.94], [4.75, 1.01, 10.49], [7.15, 5.37, 0.12], [2.52, 0.09, 1.69], [3.43, 3.67, 3.12], [7.26, 7.31, 9.61], [8.7, 9.37, 5.07], [11.01, 6.98, 5.8], [4.7, 3.71, 0.35], [9.24, 0.84, 10.08], [7.63, 2.54, 0.18], [0.02, 0.41, 7.54], [4.9, 6.13, 2.11], [2.11, 8.97, 7.29]], "B": [[4.76, 7.24, 8.06], [3.98, 9.74, 4.61]], "Ba": [[5.7, 10.13, 7.14], [3.44, 6.36, 5.51], [1.62, 3.2, 10.31], [9.99, 8.88, 8.18], [6.19, 0.04, 2.5], [0.7, 3.43, 6.03], [0.83, 9.74, 4.34], [3.48, 8.96, 10.42], [10.53, 6.97, 0.27], [6.41, 3.72, 5.2]], "O": [[10.36, 1.83, 2.65], [2.24, 9.6, 1.53], [3.93, 0.33, 0.61], [7.78, 1.88, 6.99], [10.13, 0.12, 8.84], [6.29, 3.54, 8.11], [7.18, 8.67, 4.6], [1.33, 1.44, 8.14], [10.48, 1.22, 6.21], [10.98, 5.7, 4.58], [4.12, 4.22, 10.07], [8.43, 6.52, 3.49], [10.72, 6.13, 7.29], [8.19, 1.44, 4.34], [7.74, 9.12, 9.65], [7.62, 7.07, 0.25], [9.52, 10.31, 3.83], [10.3, 10.81, 1.35], [3.3, 1.19, 6.46], [8.99, 3.98, 8.03], [6.52, 5.65, 9.8], [2.96, 10.46, 8.25], [3.69, 1.51, 9.18], [1.18, 1.08, 1.07], [4.3, 2.47, 4.11], [6.19, 7.29, 2.63], [6.06, 9.4, 0.42], [3.37, 3.37, 1.4], [3.76, 8.04, 7.62], [8.31, 10.52, 6.32], [1.28, 7.71, 6.12], [9.84, 8.22, 5.64], [7.82, 2.02, 1.87], [2.0, 5.01, 7.45], [4.8, 5.92, 7.75], [2.56, 0.41, 3.45], [5.76, 7.89, 8.77], [10.92, 5.32, 2.1], [4.83, 10.89, 4.68], [6.3, 6.23, 5.15], [1.86, 7.1, 3.18], [5.8, 2.31, 11.25], [0.06, 5.32, 9.57], [5.73, 4.97, 1.06], [3.18, 9.52, 5.67], [3.86, 7.21, 1.23], [8.9, 3.8, 3.66], [7.95, 0.05, 11.05], [4.04, 8.93, 3.52], [1.9, 4.24, 3.8], [1.36, 7.89, 8.79], [8.87, 6.73, 9.18], [8.29, 4.14, 0.24], [8.06, 2.14, 9.65], [10.61, 8.41, 2.32], [8.13, 9.37, 1.9], [10.16, 1.76, 11.25], [4.44, 5.1, 3.39], [0.7, 10.16, 7.01], [5.73, 11.0, 9.72]], "Si": [[9.66, 9.67, 2.33], [2.84, 0.79, 7.98], [8.86, 2.28, 3.11], [7.78, 2.92, 8.21], [7.06, 7.13, 4.1], [6.91, 10.2, 10.51], [10.85, 1.06, 1.28]]}}, "density": {"method": "The volume that VASP's r²SCAN+rVV10 gave after the learned potential's quench.", "known_error": "It was 4% from the measured density (root mean square) in 45 oxide glasses and dense films.", "g_per_cm3": 3.65}, "thermal_conductivity": {"method": "Calculated by the harmonic theory of Allen and Feldman, in r²SCAN+rVV10 without spin, by our plane-wave PAW DFT code. That relaxed the cell's atoms again at its volume, to 0.003 eV/Å, and found its force constants by perturbation theory, at 500 eV and Γ. They were interpolated to 4×4×4 wavevectors, with the long-ranged forces of the Born charges. A mode's diffusivity sums its couplings to the others by the heat flux, and we gave that sum's delta function a Gaussian's standard deviation of 1.3 meV, which is four spacings of the lower half of the modes. The modes have Bose–Einstein statistics, and the structure is frozen at every temperature. Anharmonicity, the long free paths of sound waves, any electrons' heat and a film's interfaces are left out.", "known_error": "It usually reads low, and it failed its check on films. For about 55 bulk oxide glasses at room temperature, it gave a median 0.8 of the measured value, and 0.65 to 1.1 for eight in ten. About a quarter of those were measured as diffusivities, which we multiplied by our own heat capacities. For 19 oxide and nitride films the median was 0.8 too, but that range was 0.5 to 1.6, and it predicted the changes between one laboratory's films no better than assuming none. In–Zn and In–Ga–Zn oxides read 0.45 to 0.75, and no oxide of Hf or Zr could be checked. Other temperatures are nearly unchecked, and the cold values can be much lower still, as Si₃N₄'s was at 100 K.", "at_300_k_w_per_m_k": 0.772, "along_x_y_and_z_at_300_k_w_per_m_k": [0.703, 0.883, 0.73], "by_temperature_w_per_m_k": {"100 K": 0.375, "150 K": 0.531, "200 K": 0.64, "250 K": 0.717, "300 K": 0.772, "400 K": 0.843, "500 K": 0.884, "600 K": 0.91}}, "dielectric_response": {"method": "Perturbation theory in r²SCAN+rVV10 by our DFT code, on a shifted 2×2×2 mesh, with the ions' part from the harmonic modes at Γ. One soft mode can dominate that part in a cell.", "known_error": "These weren't themselves checked against measurements. In 356 oxide cells both constants were a median 2% above those of a method in VASP, whose static constant erred by about 25% against measured oxides. That one was 1.6 to 1.8 times too high for five of nine films with much La or Zr, and only 0.4 to 0.6 of the four highest measured constants, those of Nb₂O₅, SrTa₂O₆, LaLuO₃ and a bismuth borate.", "electronic_dielectric_constant": 2.74, "static_dielectric_constant": 9.46, "mean_born_charges_e": {"Al": 2.61, "B": 1.98, "Ba": 2.63, "O": -1.82, "Si": 3.08}}, "run_times": ["r²SCAN+rVV10 relaxation, perturbation theory with a field and Allen–Feldman sums in our DFT code (101 atoms): 394 s on 16 vCPUs (AMD EPYC)."]}